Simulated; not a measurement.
{"formula": "Bi2Se3", "space_group": "Pnma", "property": "point defect", "of": {"defect": "Pb on Bi's site", "site": ["Bi", "4c", 0.0147, 0.25, 0.171]}, "method": {"name": "r²SCAN+rVV10 supercell at one k-point, searched from several starting structures in PBEsol, corrected for its size, and set against HSE06's band edges", "program": "VASP 6.6.1, with our DFT code for the band edges and the permittivity, and pydefect 0.10.1 for the correction", "known_error": "Twenty-four acceptors' levels were 0.26 eV from measured ones on average, and mostly too deep; formation energies were 0.5 eV off for Schottky and Frenkel pairs, nearly all in halides, and a like calculation of neutral oxygen vacancies was 0.8 eV off."}, "notes": ["Charges from +3 to −1 were calculated, in a supercell of 60 atoms whose images lie 11.5 Å apart. There, at one mean-value k-point, away from Γ, VASP relaxed 13 defect structures with PBEsol, and then, with r²SCAN+rVV10, the best at each charge that the defect held. A relaxation stops, often at its first step in the second functional, once it is predicted to gain under 4 meV more in the first or 8 meV in the second, and that gain is counted. One that runs out of steps may have up to 50 meV left. The size correction (after Kumagai and Oba) uses a static permittivity of 19 to 109 by axis. Of two sites it is on the one that is lowest at a charge of −1, by 0.02 eV in PBEsol. Its other charges were started only there, and on another site its levels may differ.", "Spin–orbit coupling is left out, and could move a level in the 6p shell of Pb by half an eV or more, though hardly one in its 6s shell.", "Only the nearest neighbours are listed, so longer bonds may be left out.", "The remaining notes are on the crystal's structure and ground state.", "A real form can lie above another if it is made at high pressure or temperature. DFT can also misrank two forms, as r²SCAN puts rutile above anatase, and hcp Co above bcc.", "Without spin–orbit coupling, the gap in r²SCAN+rVV10 of a compound of Pb, Bi or Po can be far wider than the real one, as it is in PbTe and Bi₂Te₃.", "With spin–orbit coupling a gap in r²SCAN+rVV10 is usually too narrow, so it needn't be nearer the real one than the gap without."], "caution": "The crystal's structure or ground state is in some doubt; see the notes after the results.", "structure": {"cell": {"a": 11.963, "b": 4.121, "c": 11.541}, "sites": [["Bi", "4c", 0.0147, 0.25, 0.171], ["Bi", "4c", 0.3449, 0.25, 0.9614], ["Se", "4c", 0.0534, 0.25, 0.633], ["Se", "4c", 0.2161, 0.25, 0.3027], ["Se", "4c", 0.3745, 0.25, 0.5531]], "relaxed_in": "r²SCAN+rVV10", "starting_structure": "a measured one from the Crystallography Open Database"}, "values": {"host_band_gap_eV": 1.53, "stable_charges": [1, -1], "transition_levels": [{"charges": "+1/-1", "above_valence_band_eV": 0.41, "below_conduction_band_eV": 1.12}], "formation_energy_with_fermi_level_at_valence_band_top_eV": {"+1": 0.28, "0": 1.04, "-1": 1.1}, "formation_energy_with_fermi_level_in_mid_gap_eV": 0.34, "growth_for_these_energies": {"favours_the_defect": "most", "chemical_potentials_from_elements_at_0_K_eV": {"Pb": -1.5, "Bi": -1.07}, "in_equilibrium_with": ["elemental Se", "solid PbBi₆Se₁₀ (structure by analogy)"]}}, "ground_state": {"method": "r²SCAN+rVV10", "program": "our DFT code", "energy_above_hull_meV_per_atom": 11, "magnetic_order": "none"}, "notes_on_the_results": {"notes": ["Aligned by the mean electrostatic potential, HSE06's valence-band top lies 0.19 eV below r²SCAN+rVV10's, and its conduction-band bottom 0.08 eV above r²SCAN+rVV10's, whose gap is 1.26 eV with the supercell's settings. These values leave out spin–orbit coupling, which narrows the ground state's gap by 0.48 eV. Unless it is said below, a deep level stays put while those edges move, so its depth changes by that edge's shift.", "The level (+1/−1) takes more than one electron at once (negative U), and there the charge 0 lies 0.35 eV higher.", "At a charge of −1, it has 7 Se at 2.95 to 3.53 Å, where Bi had 7 Se at 2.80 to 3.59 Å. At a charge of +1, it has 7 Se at 2.91 to 3.29 Å, where Bi had 6 Se at 2.80 to 3.17 Å, and lies 0.4 Å off the site, and 2 Se atoms have moved 0.7 to 0.8 Å off their sites.", "With the Fermi level less than 0.43 eV below the conduction-band bottom its energy is below zero, so it would form until it had pushed the Fermi level back.", "The remaining notes are on the crystal's structure and ground state.", "The crystal lies 11 meV per atom above another structure of this formula, a measured one (COD 9011965) in space group R-3m.", "The ground state's band edges weren't searched for again with spin–orbit coupling, so its gap with that may be too wide."]}, "run_times": {"this_property": ["Our DFT code, r²SCAN single point (20 atoms, 20 k-points): 21 s on 4 vCPUs (AMD EPYC).", "Our DFT code, r²SCAN single point (20 atoms, 84 k-points): 16 s on 16 vCPUs (AMD EPYC).", "Our DFT code, r²SCAN single point with band energies, 4 runs (20 atoms, 20 k-points): from 13 s (bands at 22 k-points) to 20 s (bands at 55 k-points) on 16 vCPUs (AMD EPYC), summing to 68 s.", "Our DFT code, r²SCAN single point with band energies (20 atoms, 32 k-points, bands at 4 k-points): 22 s on 4 vCPUs (AMD EPYC).", "Our DFT code, HSE06 single point with band energies (20 atoms, 32 k-points, bands at 5 k-points): 4.8 min on 32 vCPUs (AMD EPYC).", "Our DFT code, r²SCAN DFPT Γ-point phonons, permittivity and Born charges with their ground state (20 atoms, 40 k-points, further k-points of its own for the field's response): 4.8 min on 16 vCPUs (AMD EPYC).", "pydefect, finite-size charge corrections, 12 runs: 2 to 4 s each on 4 vCPUs, summing to 32 s.", "Its runs, timed or not, include those on the perfect crystal, and any on an element, but not those behind its hull of competing phases."]}}